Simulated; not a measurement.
{"formula": "Ti4V2Mo", "space_group": "R-3m", "property": "relaxed structure and formation energy", "method": {"name": "r²SCAN", "program": "dft", "known_error": "On magnetic metals in our tests, it missed measured formation enthalpies by 0.08 eV per atom and volumes by 2% on average. Its competing phases and elements may have used any of our builds. Put on one zero, their energies agreed within 0.13 meV per atom in nine of ten, but about one magnetic run in fifty ended in another state."}, "notes": ["A learned potential took the relaxation's first steps, and DFT finished it. No distortion of lower symmetry was looked for, except any that an order of spins or orbitals brings, so the crystal may be unstable against one.", "The hull is built from a list of measured and predicted phases of these elements, in the same method. Most of those were relaxed by a learned potential and then loosely by DFT, which in a few left the potential's cell as it was.", "In our tests the cohesive energies of 22 transition metals missed by 0.4 eV per atom on average, and a compound carries its elements' errors in proportion.", "The states at the Fermi level are averaged over about 0.1 eV.", "A label such as Ti1 counts that element's sites, in the structure's order.", "The formation energy is relative to ω-Ti (lower in r²SCAN than its usual form), bcc V and bcc Mo.", "Our list of phases has no other structure of this formula, so none was compared.", "r²SCAN can give a metal moments that are too large, or that the real one lacks, and can choose the wrong order."], "structure": {"cell": {"a": 4.37, "c": 20.333}, "sites": [["Ti", "6c", 0, 0, 0.2896], ["Ti", "6c", 0, 0, 0.4332], ["V", "6c", 0, 0, 0.1449], ["Mo", "3a", 0, 0, 0]], "relaxed_in": "r²SCAN", "before_relaxation": {"source": "a calculated one from the Alexandria database", "space_group": "R-3m", "cell": {"a": 4.362, "c": 19.969}, "sites": [["Ti", "6c", 0, 0, 0.2883], ["Ti", "6c", 0, 0, 0.4352], ["V", "6c", 0, 0, 0.1484], ["Mo", "3a", 0, 0, 0]]}}, "values": {"formation_energy_eV_per_atom": -0.017, "energy_above_hull_meV_per_atom": 28, "cohesive_energy_eV_per_atom": 4.83, "band_gap_eV": 0.0, "states_at_fermi_level_per_eV_per_atom": 0.66, "unenhanced_sommerfeld_coefficient_mJ_per_K2_per_mol_of_atoms": 1.55, "density_g_per_cm3": 5.77, "volume_Å3_per_atom": 16.02, "magnetic_order": "antiferromagnetic", "kind_of_order_is_decided_in_this_method": true, "net_moment_μB_per_formula_unit": 0.0, "dimensions_of_bonding": 3, "is_polar": false, "nearest_neighbours_Å": {"V–V": 2.67, "Ti–Mo": 2.68, "Ti–V": 2.68}, "neighbours": {"Ti1": "3 Mo at 2.68 Å, 7 Ti (3 at 2.77, 1 at 2.92 and 3 at 3.09 Å) and 4 V (1 at 2.94 and 3 at 3.26 Å)", "Ti2": "6 V (3 at 2.68 and 3 at 3.10 Å), 5 Ti (1 at 2.72, 3 at 2.77 and 1 at 2.92 Å) and 3 Mo at 3.24 Å", "V": "3 V at 2.67 Å, 10 Ti at 2.68 to 3.26 Å and 1 Mo at 2.95 Å", "Mo": "12 Ti (6 at 2.68 and 6 at 3.24 Å) and 2 V at 2.95 Å"}, "lowest_mixture_of_other_formulas": [{"formula": "Ti", "share_of_atoms": 0.536}, {"formula": "V3Mo2", "space_group": "R-3m", "share_of_atoms": 0.357, "formation_energy_eV_per_atom": -0.121, "structure_is_by_analogy": true}, {"formula": "TiV2", "space_group": "I4/mmm", "share_of_atoms": 0.107, "formation_energy_eV_per_atom": -0.016, "structure_is_from": "Alexandria"}], "energy_above_that_mixture_meV_per_atom": 28}, "run_times": {"relaxation_and_ground_state": ["The learned potential PET-OMat, first guess at the structure, which DFT may not use (7 atoms): 7 s on 4 vCPUs (Intel Xeon).", "r²SCAN single point, 3 runs (7 atoms, spin-polarised): from 22 s (108 k-points) to 3.9 min (320 k-points, light settings) on 4 vCPUs (Intel Xeon), summing to 5.2 min.", "r²SCAN relaxation, 4 runs (spin-polarised): from 8 s (7 atoms, 392 k-points, 7 steps) to 36 s (7 atoms, 392 k-points, 6 steps) on 16 vCPUs, summing to 63 s.", "r²SCAN single point, 54 runs: from 7 s (7 atoms, 320 k-points, light settings) to 2.1 min (7 atoms, 864 k-points, spin-polarised) on 4 vCPUs (Intel Xeon), summing to 24 min.", "r²SCAN single point, 16 runs (14 atoms, spin-polarised): from 5 s (160 k-points, light settings) to 32 s (432 k-points) on 16 vCPUs, summing to 2.8 min.", "r²SCAN single point with band energies (7 atoms, 864 k-points, bands at 213 k-points, spin-polarised): 38 s on 16 vCPUs (Intel Xeon).", "Together these used 3.1 vCPU-hours."]}}